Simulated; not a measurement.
{"formula": "(PCl4)(ICl2)", "space_group": "P-42_1m", "property": "spin–orbit splittings at the band edges", "method": {"name": "r²SCAN with spin–orbit coupling", "program": "dft", "known_error": "In our tests on 11 semiconductors with no atom heavier than tellurium, r²SCAN's split-off energies were typically 5% under the measured ones (in Carrier and Wei, arXiv:cond-mat/0403409), while its gaps are usually too narrow, and its spin splittings have had only one test against measurement (Sakano et al., arXiv:1205.3005)."}, "notes": ["The bands, and so the gap, were made self-consistent with spin–orbit coupling, with no atom moved.", "Coordinates of k are in the reciprocal axes of the conventional cell.", "The remaining notes are on the crystal's structure and ground state.", "In a crystal of molecules, the gap in r²SCAN+rVV10 was typically 35 to 45% narrower than by G₀W₀ in our tests.", "With spin–orbit coupling a gap in r²SCAN+rVV10 is usually too narrow, so it needn't be nearer the real one than the gap without."], "values": {"r²SCAN_gap_without_the_coupling_eV": 2.42, "r²SCAN_gap_with_the_coupling_eV": 2.21, "valence_top_at": "near k = (0.42, 0.33, 0)", "conduction_bottom_at": "Z", "valence_spin_splitting_meV": 11, "conduction_spin_splitting_meV": 0, "conduction_spin_splitting_coefficient_α_eV_Å": "under 0.05"}, "structure": {"cell": {"a": 9.27, "c": 5.591}, "sites": [["P", "2a", 0, 0, 0], ["I", "2c", 0, 0.5, 0.3345], ["Cl", "4e", 0.1957, 0.6957, 0.3369], ["Cl", "8f", 0.0859, 0.8551, 0.7894]], "relaxed_in": "r²SCAN+rVV10", "starting_structure": "a calculated one from the Materials Project"}, "ground_state": {"method": "r²SCAN+rVV10", "program": "dft", "energy_above_hull_meV_per_atom": 0, "magnetic_order": "none"}, "notes_on_the_results": {"notes": ["Without the coupling, neither edge is a threefold level that lies clear of the other bands, so no split-off energy is given.", "Spins at the valence edge: the band's two branches lie 11 meV apart. The edge lies 0.126 Å⁻¹ from M, where time reversal makes them meet, and 15 meV higher than the band there. That is more than the splitting, so the edge has been moved by something else, and no linear coefficient describes it.", "Spins at the conduction edge: the band's two branches lie within 1 meV of each other. Near Z they have no splitting that is linear in k, or one with a coefficient under 0.05 eV Å. The fit gives about 0.014, which is too small to be resolved here."]}, "run_times": {"this_property": ["r²SCAN single point, 2 runs (16 atoms): 11 s (80 k-points) and 16 s (24 k-points) on 4 vCPUs (AMD EPYC).", "r²SCAN single point with band energies, 3 runs (16 atoms, 24 k-points): from 17 s (bands at 9 k-points) to 23 s (bands at 25 k-points) on 4 vCPUs (AMD EPYC), summing to 60 s.", "r²SCAN+SOC single point with band energies (16 atoms, 24 k-points, with a search for the band edges over many further k-points): 71 s on 16 vCPUs (AMD EPYC).", "Together these used 25 vCPU-minutes."]}}